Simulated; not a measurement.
{"material": "W(110) on W-ended WC(0001) (tungsten carbide structure)", "family": "metal films on conducting carbides and nitrides", "design": {"metal": "W(110)", "substrate": "WC(0001):W"}, "interface": "W(110) on W-ended WC(0001) (tungsten carbide structure)", "metal_structure": "bcc", "model": "A clean film on a clean face, at 0 K. It is strained to a common cell with at least six of its atoms to a layer, and never to a smaller one or a multiple of that, even where the two lattices match, so it usually meets the face at many different sites. The work of adhesion is the work to part them, or twice the metal's surface energy if that is less. The contact angle follows from it by the Young–Dupré equation.", "method": "r²SCAN+rVV10 with PAW at 450 eV, in the DFT code. The learned potential PET-MAD searched for the face's reconstruction and the film's placing, and DFT relaxed the lowest that it found, with the ceramic's lower half held and the film's outer layers rigid. There is no dipole correction. Each material's crystal and surface energy, and an insulator's band edges, were calculated once beforehand, and aren't among this design's timed runs.", "check_against_measurements": {"summary": "The work of adhesion was compared with published wetting, mostly read at second hand (Samsonov 1980, Xiao 1996, Nicholas 1998, Frage 2002, and others). Nearly all is of liquid drops, whose works were divided by 0.78, the median ratio of the liquids' measured tensions to the calculated surface energies. Only six pairs on these crystals were scored, too few for a verdict. Changes between Ag, Cu, Co and Ni on TiN were 0.89 J/m² off, against 1.68 for predicting none. The one change of substrate was 2.7 J/m² off, against a single doubtful angle for Co on ZrN, so the least change is supported only for a change of metal. On TiN and TiC, Ag, Cu, Co and Sn came out 0.5 to 1.2 J/m² too high. Pairs that reacted in the laboratory or were disputed were left out, though some are allowed here, such as Co on TiC. The angle was not scored, and the height is unchecked. Those six are all on the rock salt structure. Two that were found later, Cu on Mo₂C and Ag on Ti₂SnC, were missed by 0.1 and 0.2 J/m². The second was calculated to wet fully, so its value is just twice silver's surface energy. The other structures are unchecked, as are films of Sb, Bi and compounds.", "properties": {"work of adhesion": {"bar": "missed, with an error in a change of 1.30 J/m² where at most 0.45 was allowed, on 4 independent changes where 8 were needed", "least_change_taken_as_resolved": "1.5 J/m²"}}}, "work_of_adhesion_J_per_m2": 6.63, "work_to_part_J_per_m2": 6.63, "work_to_part_before_sides_relax_J_per_m2": 6.81, "work_to_part_by_PET_MAD_J_per_m2": 6.3, "contact_angle_degrees": 46, "metal_surface_energy_J_per_m2": 3.91, "ceramic_surface_energy_mean_of_both_faces_J_per_m2": 5.39, "first_layer_above_highest_ceramic_atom_angstrom": 2.34, "first_layer_to_nearest_ceramic_atom": {"W–W": {"least_angstrom": 2.7, "mean_angstrom": 2.74}, "W–C": {"least_angstrom": 3.77, "mean_angstrom": 3.85}}, "in_the_top_angstrom_of_a_cell_of_the_bare_face": "1 W", "area_angstrom2": 95.1, "film_principal_strains": [-0.0049, -0.0338], "angle_as_laid_between_film_shortest_in_plane_bond_and_face_shortest_repeat_degrees": 0.0, "k_mesh": [4, 2, 1], "structure_relaxed_by_PET_MAD": {"cell_angstrom": [[5.813, 5.035, 0.0], [-10.173, 7.552, 0.0], [0.0, 0.0, 26.967]], "elements": ["W", "W", "W", "W", "W", "W", "W", "W", "W", "W", "W", "W", "W", "C", "C", "C", "C", "C", "C", "C", "C", "C", "C", "C", "C", "C", "W", "W", "W", "W", "W", "W", "W", "W", "W", "W", "W", "W", "W", "C", "C", "C", "C", "C", "C", "C", "C", "C", "C", "C", "C", "C", "W", "W", "W", "W", "W", "W", "W", "W", "W", "W", "W", "W", "W", "C", "C", "C", "C", "C", "C", "C", "C", "C", "C", "C", "C", "C", "W", "W", "W", "W", "W", "W", "W", "W", "W", "W", "W", "W", "W", "W", "W", "W", "W", "W", "W", "W", "W", "W", "W", "W", "W", "W", "W", "W", "W", "W", "W", "W", "W", "W", "W", "W", "W", "W", "W", "W", "W", "W", "W", "W", "W", "W", "W", "W", "W", "W", "W", "W", "W", "W", "W", "W"], "positions_angstrom": [[-7.232, 7.578, 12.296], [-5.747, 10.124, 12.293], [-5.909, 4.932, 12.318], [-4.419, 7.47, 12.309], [-2.913, 10.044, 12.305], [-2.973, 4.955, 12.338], [-1.552, 7.454, 12.335], [-1.402, 2.541, 12.332], [0.013, 5.026, 12.335], [1.425, 7.505, 12.337], [0.083, 0.066, 12.302], [1.542, 2.58, 12.317], [2.985, 5.083, 12.328], [-7.287, 5.879, 10.908], [-5.81, 8.423, 10.904], [-0.043, 8.341, 10.913], [-4.408, 5.826, 10.913], [-2.948, 8.365, 10.915], [-2.916, 3.33, 10.91], [-1.482, 5.834, 10.913], [4.399, 5.904, 10.902], [0.029, 3.37, 10.905], [1.464, 5.867, 10.908], [-4.336, 10.955, 10.898], [-8.684, 8.44, 10.895], [2.948, 3.399, 10.898], [-7.264, 7.558, 9.464], [-5.804, 10.082, 9.464], [-5.829, 5.019, 9.473], [-4.371, 7.542, 9.471], [-2.911, 10.067, 9.468], [-2.92, 5.02, 9.477], [-1.47, 7.535, 9.476], [-1.447, 2.523, 9.475], [-0.0, 5.033, 9.477], [1.446, 7.543, 9.477], [0.013, 0.017, 9.466], [1.467, 2.534, 9.47], [2.918, 5.047, 9.473], [-7.267, 5.874, 8.089], [-5.813, 8.391, 8.089], [0.0, 8.391, 8.089], [-4.36, 5.874, 8.089], [-2.907, 8.391, 8.089], [-2.907, 3.356, 8.089], [-1.453, 5.874, 8.089], [4.36, 5.874, 8.089], [0.0, 3.356, 8.089], [1.453, 5.874, 8.089], [-4.36, 10.908, 8.089], [-8.72, 8.391, 8.089], [2.907, 3.356, 8.089], [-7.27, 7.553, 6.59], [-5.817, 10.07, 6.59], [-5.817, 5.036, 6.59], [-4.363, 7.553, 6.59], [-2.91, 10.07, 6.59], [-2.91, 5.036, 6.59], [-1.456, 7.553, 6.59], [-1.456, 2.518, 6.59], [-0.003, 5.036, 6.59], [1.45, 7.553, 6.59], [5.81, 5.036, 6.59], [1.45, 2.518, 6.59], [2.904, 5.036, 6.59], [-7.273, 5.874, 5.5], [-5.82, 8.392, 5.5], [-0.007, 8.392, 5.5], [-4.367, 5.874, 5.5], [-2.913, 8.392, 5.5], [-2.913, 3.357, 5.5], [-1.46, 5.874, 5.5], [4.353, 5.874, 5.5], [-0.007, 3.357, 5.5], [1.447, 5.874, 5.5], [-4.367, 10.909, 5.5], [-8.727, 8.392, 5.5], [2.9, 3.357, 5.5], [-2.455, 13.54, 14.694], [-3.786, 11.206, 14.673], [0.72, 13.926, 14.667], [-4.194, 15.527, 14.676], [-5.563, 13.181, 14.689], [-1.109, 15.877, 14.698], [-5.876, 17.566, 14.654], [-7.254, 15.206, 14.654], [-8.632, 12.847, 14.664], [-7.595, 19.56, 14.721], [-8.95, 17.236, 14.682], [-10.316, 14.888, 14.662], [-0.586, 11.613, 14.706], [-12.072, 16.845, 14.739], [-0.836, 13.758, 16.973], [-2.18, 11.43, 16.98], [-3.522, 9.099, 16.977], [-2.605, 15.733, 16.96], [-3.956, 13.393, 16.961], [-5.303, 11.056, 16.964], [-4.354, 17.723, 16.95], [-5.711, 15.382, 16.952], [-7.066, 13.041, 16.956], [-6.103, 19.706, 16.965], [-7.456, 17.368, 16.957], [-8.811, 15.03, 16.95], [-9.224, 19.35, 16.968], [-10.568, 17.011, 16.967], [-2.384, 13.587, 19.232], [-3.734, 11.25, 19.232], [0.73, 13.947, 19.232], [-4.149, 15.565, 19.232], [-5.498, 13.228, 19.232], [-1.034, 15.925, 19.232], [-5.914, 17.543, 19.232], [-7.263, 15.206, 19.232], [-8.613, 12.868, 19.232], [-7.678, 19.521, 19.232], [-9.028, 17.183, 19.232], [-10.377, 14.846, 19.232], [-0.619, 11.609, 19.232], [-12.142, 16.824, 19.232], [-0.827, 13.767, 21.467], [-2.176, 11.43, 21.467], [-3.526, 9.092, 21.467], [-2.592, 15.745, 21.467], [-3.941, 13.407, 21.467], [-5.291, 11.07, 21.467], [-4.356, 17.723, 21.467], [-5.706, 15.385, 21.467], [-7.055, 13.048, 21.467], [-6.121, 19.701, 21.467], [-7.471, 17.363, 21.467], [-8.82, 15.026, 21.467], [-9.235, 19.341, 21.467], [-10.585, 17.004, 21.467]]}, "structure_relaxed_by_DFT": {"cell_angstrom": [[5.813, 5.035, 0.0], [-10.173, 7.552, 0.0], [0.0, 0.0, 26.967]], "elements": ["W", "W", "W", "W", "W", "W", "W", "W", "W", "W", "W", "W", "W", "C", "C", "C", "C", "C", "C", "C", "C", "C", "C", "C", "C", "C", "W", "W", "W", "W", "W", "W", "W", "W", "W", "W", "W", "W", "W", "C", "C", "C", "C", "C", "C", "C", "C", "C", "C", "C", "C", "C", "W", "W", "W", "W", "W", "W", "W", "W", "W", "W", "W", "W", "W", "C", "C", "C", "C", "C", "C", "C", "C", "C", "C", "C", "C", "C", "W", "W", "W", "W", "W", "W", "W", "W", "W", "W", "W", "W", "W", "W", "W", "W", "W", "W", "W", "W", "W", "W", "W", "W", "W", "W", "W", "W", "W", "W", "W", "W", "W", "W", "W", "W", "W", "W", "W", "W", "W", "W", "W", "W", "W", "W", "W", "W", "W", "W", "W", "W", "W", "W", "W", "W"], "positions_angstrom": [[-7.243, 7.572, 12.275], [-5.747, 10.132, 12.27], [-5.932, 4.92, 12.312], [-4.457, 7.461, 12.296], [-2.948, 10.029, 12.285], [-2.978, 4.944, 12.32], [-1.559, 7.434, 12.322], [-1.392, 2.557, 12.31], [0.019, 5.036, 12.311], [1.426, 7.506, 12.314], [0.09, 0.081, 12.283], [1.552, 2.597, 12.298], [2.996, 5.1, 12.307], [-7.302, 5.869, 10.919], [-5.817, 8.422, 10.899], [-0.052, 8.328, 10.932], [-4.423, 5.81, 10.938], [-2.965, 8.348, 10.936], [-2.914, 3.322, 10.916], [-1.485, 5.821, 10.922], [4.409, 5.909, 10.905], [0.038, 3.37, 10.91], [1.472, 5.862, 10.913], [-4.336, 10.962, 10.894], [-8.679, 8.45, 10.896], [2.956, 3.408, 10.899], [-7.264, 7.559, 9.459], [-5.802, 10.084, 9.457], [-5.835, 5.016, 9.47], [-4.374, 7.539, 9.466], [-2.912, 10.067, 9.462], [-2.923, 5.018, 9.472], [-1.475, 7.532, 9.473], [-1.445, 2.526, 9.468], [0.0, 5.035, 9.47], [1.445, 7.543, 9.471], [0.016, 0.018, 9.46], [1.47, 2.535, 9.463], [2.92, 5.049, 9.466], [-7.267, 5.874, 8.089], [-5.813, 8.391, 8.089], [0.0, 8.391, 8.089], [-4.36, 5.874, 8.089], [-2.907, 8.391, 8.089], [-2.907, 3.356, 8.089], [-1.453, 5.874, 8.089], [4.36, 5.874, 8.089], [0.0, 3.356, 8.089], [1.453, 5.874, 8.089], [-4.36, 10.908, 8.089], [-8.72, 8.391, 8.089], [2.907, 3.356, 8.089], [-7.27, 7.553, 6.59], [-5.817, 10.07, 6.59], [-5.817, 5.036, 6.59], [-4.363, 7.553, 6.59], [-2.91, 10.07, 6.59], [-2.91, 5.036, 6.59], [-1.456, 7.553, 6.59], [-1.456, 2.518, 6.59], [-0.003, 5.036, 6.59], [1.45, 7.553, 6.59], [5.81, 5.036, 6.59], [1.45, 2.518, 6.59], [2.904, 5.036, 6.59], [-7.273, 5.874, 5.5], [-5.82, 8.392, 5.5], [-0.007, 8.392, 5.5], [-4.367, 5.874, 5.5], [-2.913, 8.392, 5.5], [-2.913, 3.357, 5.5], [-1.46, 5.874, 5.5], [4.353, 5.874, 5.5], [-0.007, 3.357, 5.5], [1.447, 5.874, 5.5], [-4.367, 10.909, 5.5], [-8.727, 8.392, 5.5], [2.9, 3.357, 5.5], [-2.434, 13.541, 14.69], [-3.767, 11.216, 14.663], [0.717, 13.928, 14.655], [-4.19, 15.506, 14.653], [-5.552, 13.165, 14.675], [-1.09, 15.868, 14.69], [-5.883, 17.548, 14.621], [-7.26, 15.184, 14.623], [-8.634, 12.823, 14.633], [-7.605, 19.564, 14.674], [-8.956, 17.23, 14.645], [-10.322, 14.876, 14.628], [-0.601, 11.612, 14.686], [-12.089, 16.848, 14.698], [-0.824, 13.754, 16.946], [-2.168, 11.42, 16.95], [-3.51, 9.086, 16.939], [-2.604, 15.731, 16.925], [-3.951, 13.392, 16.929], [-5.294, 11.054, 16.934], [-4.347, 17.718, 16.902], [-5.708, 15.377, 16.909], [-7.065, 13.036, 16.918], [-6.09, 19.696, 16.918], [-7.444, 17.36, 16.908], [-8.801, 15.022, 16.902], [-9.211, 19.337, 16.928], [-10.554, 16.999, 16.925], [-2.377, 13.581, 19.2], [-3.726, 11.243, 19.2], [0.738, 13.94, 19.2], [-4.141, 15.559, 19.2], [-5.491, 13.221, 19.2], [-1.027, 15.918, 19.2], [-5.906, 17.536, 19.2], [-7.256, 15.199, 19.2], [-8.605, 12.862, 19.2], [-7.671, 19.514, 19.2], [-9.02, 17.177, 19.2], [-10.37, 14.84, 19.2], [-0.612, 11.603, 19.2], [-12.135, 16.817, 19.2], [-0.819, 13.761, 21.436], [-2.169, 11.423, 21.436], [-3.518, 9.086, 21.436], [-2.584, 15.738, 21.436], [-3.934, 13.401, 21.436], [-5.283, 11.064, 21.436], [-4.349, 17.716, 21.436], [-5.698, 15.379, 21.436], [-7.048, 13.041, 21.436], [-6.114, 19.694, 21.436], [-7.463, 17.357, 21.436], [-8.813, 15.019, 21.436], [-9.228, 19.335, 21.436], [-10.578, 16.997, 21.436]]}, "run_times": ["search of a film's placings with PET-MAD (134 atoms): 63 s on 16 vCPUs (AMD EPYC).", "r²SCAN+rVV10 relaxation of a slab, 5 runs (56 to 134 atoms): 52 to 278 s each on 16 vCPUs (AMD EPYC)."]}